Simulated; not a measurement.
{"material": "RhTe on Ge(001)", "family": "metallic compounds on silicon and germanium", "design": {"semiconductor": "Ge", "face": "(001)", "contact": "RhTe"}, "name": "RhTe on Ge(001)", "semiconductor": "Ge", "semiconductor_face": "(001)", "contact": "RhTe", "contact_structure": "relaxed from COD 4124647", "contact_space_group": "P6_3/mmc", "spin": "none, so any magnetic order is left out", "terminating_element": null, "segregated_element": null, "method": "Periodic cells of alternating semiconductor and contact, each with two interfaces and its own orientation of the contact, which takes the strain. The learned potential PET-MAD chose each cell's endings and arrangement. Our DFT code then relaxed all but the semiconductor's middle in r²SCAN (PAW, 480 eV). A barrier joins r²SCAN's Fermi level to the bulk's HSE06 band edges through the electrostatic potential in that middle, with spin–orbit coupling in the valence edge. It and the interface energy are means of the cell's two interfaces. The interface energy is against the bulk semiconductor and the strained contact, whose strain energy is the learned potential's, at the chemical potentials given, which are in the middle of any range that is left free, and against the pure element for any added atoms. That with no reservoir has each cell at the potentials that favour it least, of those that the two crystals allow. A relaxation has settled once its forces are under 0.12 eV/Å and the next step promises under 0.03 eV, or once they are under 0.35 eV/Å and two steps have gained under 0.03 eV.", "check_against_measurements": {"summary": "This method failed its comparison with measurements on such contacts. Against published barriers of 12 compound contacts on Si and Ge, half of them sputtered nitrides and most with one reading, it was 0.30 eV off (root mean square). The difference between two contacts was 0.36 eV off, which is worse than the 0.26 eV of predicting none, and had the right sign in only 7 of 18 pairs that differ by 0.2 eV or more. Three of the nitrides, including the worst miss, had an amorphous layer at the interface, which the calculation lacks, but it fails without them too. SiGe and interface energies are unchecked. So these values are this method's, and aren't known to be a real contact's.", "properties": {}}, "known_limit": "In the comparison with measurements, six of the seven contacts on Ge whose electron barriers were calculated under 0.35 eV measure 0.49 to 0.60 eV. So a low calculated electron barrier on Ge, or a high one for holes, is probably not a real contact's.", "notes": ["every interface is clean and at 0 K; the search lets the outer 3 to 4 Å of each crystal mix, which for a reactive metal can take up most or all of the contact, as that may be only 11 Å thick", "the search is short and can miss the lowest arrangement, and the barriers have no image lowering or band bending", "the k-mesh is shifted to leave out the zone's centre, so states at a band's very edge aren't sampled; a negative barrier means that the Fermi level lies in the band, and its size is rough", "VASP supplied the band edges' small steps from the k-mesh to the true extrema, and the spin–orbit shift"], "caution": "Some of these results are doubtful; see the notes after them.", "electron_barrier_eV": 0.65, "hole_barrier_eV": 0.0, "hse06_band_gap_eV": 0.65, "interface_energy_J_per_m2": 0.3, "interface_energy_with_no_reservoir_J_per_m2": 0.51, "values_are": "means over the cells", "cells_without_a_result": 0, "barrier_standard_error_eV": 0.07, "barrier_standard_error_is": "from the 0.14 eV by which such a contact's cells usually scatter", "chemical_potentials_against_the_elements_eV": {"Ge": 0.0, "Rh": -0.34, "Te": -0.34}, "cells": [{"contact_face": "(10-10)", "contact_strains_percent": [5.5, -0.2], "area_angstrom2": 96.6, "formula": "Ge100Rh31Te27", "electron_barrier_eV": 0.75, "hole_barrier_eV": -0.1, "interface_energy_J_per_m2": 0.25, "k_mesh": [4, 2, 1], "largest_force_eV_per_angstrom": 0.083, "relaxation_settled": true, "thickest_mixed_layer_angstrom": 2.1, "contact_atoms": 58, "contact_atoms_over_3.6_angstrom_from_the_semiconductors": 29, "structure_from_the_learned_potential": {"lattice_angstrom": [[8.027, 0.0, 0.0], [0.0, 12.04, 0.0], [-1.97, 3.905, 36.135]], "species": ["Te", "Te", "Te", "Te", "Rh", "Rh", "Rh", "Rh", "Rh", "Rh", "Ge", "Ge", "Ge", "Te", "Ge", "Rh", "Ge", "Te", "Ge", "Te", "Ge", "Ge", "Ge", "Ge", "Ge", "Ge", "Ge", "Ge", "Ge", "Ge", "Ge", "Ge", "Ge", "Ge", "Ge", "Ge", "Ge", "Ge", "Ge", "Ge", "Ge", "Ge", "Ge", "Ge", "Ge", "Ge", "Ge", "Ge", "Ge", "Ge", "Ge", "Ge", "Ge", "Ge", "Ge", "Ge", "Ge", "Ge", "Ge", "Ge", "Ge", "Ge", "Ge", "Ge", "Ge", "Ge", "Ge", "Ge", "Ge", "Ge", "Ge", "Ge", "Ge", "Ge", "Ge", "Ge", "Ge", "Ge", "Ge", "Ge", "Ge", "Ge", "Ge", "Ge", "Ge", "Ge", "Ge", "Ge", "Ge", "Ge", "Ge", "Ge", "Ge", "Ge", "Ge", "Ge", "Ge", "Ge", "Ge", "Ge", "Ge", "Ge", "Ge", "Ge", "Ge", "Ge", "Ge", "Ge", "Ge", "Ge", "Ge", "Ge", "Ge", "Ge", "Rh", "Rh", "Rh", "Rh", "Rh", "Rh", "Rh", "Rh", "Te", "Te", "Te", "Te", "Te", "Te", "Te", "Te", "Rh", "Rh", "Rh", "Rh", "Rh", "Rh", "Rh", "Rh", "Te", "Te", "Te", "Te", "Te", "Te", "Te", "Te", "Rh", "Rh", "Rh", "Rh", "Rh", "Rh", "Rh", "Rh", "Te", "Te", "Te", "Te"], "cartesian_positions_angstrom": [[5.971, 11.018, -14.764], [6.045, 5.073, -14.754], [1.978, 11.023, -14.746], [1.925, 5.116, -14.738], [3.96, 6.635, -13.745], [8.013, 9.492, -13.712], [3.95, 9.557, -13.685], [8.023, 6.624, -13.586], [8.02, 2.696, -13.58], [3.99, 3.632, -13.518], [1.984, 8.061, -13.166], [2.218, 1.861, -13.135], [5.783, 1.911, -13.126], [5.935, 8.067, -12.62], [4.002, 5.335, -11.648], [4.004, 1.455, -11.617], [4.0, 10.985, -11.61], [0.033, 10.814, -11.426], [8.046, 5.661, -11.356], [8.027, 2.869, -11.046], [5.916, 5.884, -10.069], [2.123, 5.882, -10.062], [5.86, 10.158, -10.041], [2.193, 10.164, -10.013], [5.659, 1.966, -9.922], [2.362, 1.964, -9.921], [2.046, 8.008, -8.723], [5.996, 8.012, -8.711], [5.931, 3.999, -8.485], [2.101, 3.997, -8.481], [6.058, 12.047, -8.466], [1.98, 12.053, -8.451], [8.033, 8.002, -7.248], [4.02, 8.051, -7.194], [8.028, 3.979, -7.155], [4.022, 0.022, -7.081], [8.027, -0.007, -7.038], [4.017, 4.052, -6.989], [4.014, 2.012, -5.646], [4.013, 6.091, -5.668], [4.013, 10.034, -5.696], [0.001, 2.018, -5.666], [0.002, 6.01, -5.734], [0.002, 9.978, -5.704], [6.02, 10.033, -4.257], [6.02, 2.007, -4.257], [6.02, 6.02, -4.257], [2.007, 10.033, -4.257], [2.007, 2.007, -4.257], [2.007, 6.02, -4.257], [6.02, 12.04, -2.838], [6.02, 4.013, -2.838], [6.02, 8.027, -2.838], [2.007, 12.04, -2.838], [2.007, 4.013, -2.838], [2.007, 8.027, -2.838], [0.0, 8.027, -1.419], [0.0, 0.0, -1.419], [0.0, 4.013, -1.419], [4.013, 8.027, -1.419], [4.013, 0.0, -1.419], [4.013, 4.013, -1.419], [0.0, 10.033, 0.0], [0.0, 2.007, 0.0], [0.0, 6.02, 0.0], [4.013, 10.033, 0.0], [4.013, 2.007, 0.0], [4.013, 6.02, 0.0], [2.007, 6.02, 1.419], [2.007, 10.033, 1.419], [2.007, 2.007, 1.419], [6.02, 6.02, 1.419], [6.02, 10.033, 1.419], [6.02, 2.007, 1.419], [2.007, 8.027, 2.838], [2.007, 12.04, 2.838], [2.007, 4.013, 2.838], [6.02, 8.027, 2.838], [6.02, 12.04, 2.838], [6.02, 4.013, 2.838], [4.013, 4.013, 4.257], [4.013, 8.027, 4.257], [4.013, 0.0, 4.257], [8.027, 4.013, 4.257], [8.027, 8.027, 4.257], [8.027, 0.0, 4.257], [4.01, 6.019, 5.603], [4.01, 10.032, 5.73], [4.011, 2.007, 5.73], [8.023, 6.019, 5.603], [8.023, 10.032, 5.73], [8.024, 2.007, 5.73], [2.002, 6.015, 6.966], [6.016, 6.015, 6.966], [2.003, 2.009, 7.204], [6.017, 2.009, 7.204], [2.002, 10.024, 7.204], [6.015, 10.024, 7.204], [2.004, 7.906, 8.505], [6.017, 7.906, 8.505], [2.003, 4.123, 8.511], [6.016, 4.123, 8.511], [2.0, 12.036, 8.667], [6.013, 12.036, 8.668], [4.01, 7.284, 9.836], [4.008, 4.754, 9.84], [-0.005, 4.754, 9.84], [-0.003, 7.284, 9.836], [8.018, 12.045, 10.12], [4.004, 0.005, 10.121], [1.998, 9.228, 11.686], [6.008, 2.818, 11.685], [1.995, 2.819, 11.686], [6.011, 9.229, 11.685], [8.013, 1.409, 12.1], [8.016, 10.639, 12.102], [4.0, 1.409, 12.101], [4.003, 10.639, 12.103], [4.005, 7.912, 12.192], [4.003, 4.134, 12.202], [8.018, 7.913, 12.192], [8.015, 4.134, 12.202], [1.994, 6.028, 13.186], [6.008, 6.026, 13.185], [6.008, 12.049, 13.387], [1.995, 12.054, 13.39], [4.006, 3.043, 14.66], [8.016, 3.047, 14.661], [4.006, 8.995, 14.649], [8.018, 8.994, 14.65], [6.008, 4.546, 15.721], [6.01, 10.536, 15.648], [1.997, 4.546, 15.712], [1.997, 10.533, 15.651], [6.012, 7.49, 15.688], [6.011, 1.516, 15.66], [2.001, 7.493, 15.688], [1.998, 1.518, 15.666], [8.024, 6.01, 16.806], [8.018, 12.042, 16.774], [4.0, 6.008, 16.805], [4.004, 12.037, 16.777], [6.017, 9.028, 17.916], [6.014, 3.052, 17.969], [2.001, 9.032, 17.927], [2.0, 3.056, 17.971], [3.999, 4.503, 19.182], [3.979, 10.516, 19.087], [8.019, 4.513, 19.143], [8.038, 10.532, 19.06], [4.031, 7.553, 19.031], [4.002, 1.506, 19.064], [8.009, 7.548, 19.012], [8.022, 1.508, 19.053], [6.015, 6.024, 20.081], [6.008, 12.036, 20.123], [2.003, 6.143, 20.189], [2.003, 12.044, 20.076]]}, "structure_relaxed_in_r2scan": {"lattice_angstrom": [[8.027, 0.0, 0.0], [0.0, 12.04, 0.0], [-1.962, 3.882, 36.125]], "species": ["Te", "Te", "Te", "Te", "Rh", "Rh", "Rh", "Rh", "Rh", "Rh", "Ge", "Ge", "Ge", "Te", "Ge", "Rh", "Ge", "Te", "Ge", "Te", "Ge", "Ge", "Ge", "Ge", "Ge", "Ge", "Ge", "Ge", "Ge", "Ge", "Ge", "Ge", "Ge", "Ge", "Ge", "Ge", "Ge", "Ge", "Ge", "Ge", "Ge", "Ge", "Ge", "Ge", "Ge", "Ge", "Ge", "Ge", "Ge", "Ge", "Ge", "Ge", "Ge", "Ge", "Ge", "Ge", "Ge", "Ge", "Ge", "Ge", "Ge", "Ge", "Ge", "Ge", "Ge", "Ge", "Ge", "Ge", "Ge", "Ge", "Ge", "Ge", "Ge", "Ge", "Ge", "Ge", "Ge", "Ge", "Ge", "Ge", "Ge", "Ge", "Ge", "Ge", "Ge", "Ge", "Ge", "Ge", "Ge", "Ge", "Ge", "Ge", "Ge", "Ge", "Ge", "Ge", "Ge", "Ge", "Ge", "Ge", "Ge", "Ge", "Ge", "Ge", "Ge", "Ge", "Ge", "Ge", "Ge", "Ge", "Ge", "Ge", "Ge", "Ge", "Rh", "Rh", "Rh", "Rh", "Rh", "Rh", "Rh", "Rh", "Te", "Te", "Te", "Te", "Te", "Te", "Te", "Te", "Rh", "Rh", "Rh", "Rh", "Rh", "Rh", "Rh", "Rh", "Te", "Te", "Te", "Te", "Te", "Te", "Te", "Te", "Rh", "Rh", "Rh", "Rh", "Rh", "Rh", "Rh", "Rh", "Te", "Te", "Te", "Te"], "cartesian_positions_angstrom": [[5.956, 11.027, -14.745], [6.02, 5.078, -14.759], [1.967, 11.019, -14.716], [1.923, 5.107, -14.72], [3.963, 6.638, -13.769], [8.016, 9.457, -13.733], [3.936, 9.518, -13.706], [8.025, 6.622, -13.624], [8.024, 2.742, -13.576], [3.975, 3.638, -13.503], [1.973, 8.04, -13.112], [2.186, 1.872, -13.055], [5.809, 1.951, -13.045], [5.927, 8.063, -12.618], [4.01, 5.327, -11.654], [4.006, 1.419, -11.612], [3.994, 10.959, -11.605], [0.023, 10.786, -11.423], [8.047, 5.668, -11.353], [8.03, 2.883, -11.033], [5.921, 5.891, -10.06], [2.129, 5.887, -10.06], [5.839, 10.13, -10.02], [2.196, 10.142, -10.005], [5.652, 1.96, -9.898], [2.373, 1.96, -9.894], [2.057, 8.003, -8.698], [5.984, 8.003, -8.68], [5.929, 3.99, -8.481], [2.107, 3.991, -8.482], [6.054, 12.032, -8.462], [1.978, 12.038, -8.453], [8.03, 7.998, -7.243], [4.021, 8.045, -7.174], [8.029, 3.974, -7.152], [4.019, 0.024, -7.076], [8.026, -0.013, -7.036], [4.018, 4.053, -6.986], [4.014, 2.012, -5.645], [4.012, 6.084, -5.661], [4.012, 10.03, -5.694], [0.001, 2.013, -5.668], [0.003, 6.012, -5.736], [0.003, 9.972, -5.706], [6.02, 10.033, -4.257], [6.02, 2.007, -4.257], [6.02, 6.02, -4.257], [2.007, 10.033, -4.257], [2.007, 2.007, -4.257], [2.007, 6.02, -4.257], [6.02, 12.04, -2.838], [6.02, 4.013, -2.838], [6.02, 8.027, -2.838], [2.007, 12.04, -2.838], [2.007, 4.013, -2.838], [2.007, 8.027, -2.838], [0.0, 8.027, -1.419], [0.0, 0.0, -1.419], [0.0, 4.013, -1.419], [4.013, 8.027, -1.419], [4.013, 0.0, -1.419], [4.013, 4.013, -1.419], [0.0, 10.033, 0.0], [0.0, 2.007, 0.0], [0.0, 6.02, 0.0], [4.013, 10.033, 0.0], [4.013, 2.007, 0.0], [4.013, 6.02, 0.0], [2.007, 6.02, 1.419], [2.007, 10.033, 1.419], [2.007, 2.007, 1.419], [6.02, 6.02, 1.419], [6.02, 10.033, 1.419], [6.02, 2.007, 1.419], [2.007, 8.027, 2.838], [2.007, 12.04, 2.838], [2.007, 4.013, 2.838], [6.02, 8.027, 2.838], [6.02, 12.04, 2.838], [6.02, 4.013, 2.838], [4.013, 4.013, 4.257], [4.013, 8.027, 4.257], [4.013, 0.0, 4.257], [8.027, 4.013, 4.257], [8.027, 8.027, 4.257], [8.027, 0.0, 4.257], [4.011, 6.019, 5.625], [4.012, 10.034, 5.721], [4.011, 2.007, 5.722], [8.025, 6.019, 5.626], [8.024, 10.034, 5.72], [8.024, 2.007, 5.722], [2.005, 6.017, 7.001], [6.017, 6.018, 6.998], [2.004, 2.015, 7.181], [6.017, 2.015, 7.181], [2.004, 10.027, 7.178], [6.018, 10.028, 7.179], [2.004, 7.948, 8.525], [6.017, 7.947, 8.523], [2.003, 4.09, 8.535], [6.014, 4.093, 8.53], [2.0, 12.041, 8.649], [6.016, 12.042, 8.651], [4.011, 7.283, 9.844], [4.01, 4.764, 9.857], [-0.006, 4.763, 9.853], [-0.003, 7.283, 9.842], [8.021, 12.046, 10.116], [4.006, 0.006, 10.113], [1.999, 9.216, 11.592], [6.01, 2.846, 11.601], [1.999, 2.856, 11.588], [6.014, 9.221, 11.609], [8.024, 1.428, 12.082], [8.019, 10.631, 12.084], [3.994, 1.428, 12.078], [4.003, 10.63, 12.083], [4.011, 7.894, 12.212], [4.012, 4.169, 12.233], [8.022, 7.894, 12.209], [8.016, 4.168, 12.228], [2.0, 6.054, 13.158], [6.012, 6.033, 13.175], [6.008, 12.052, 13.367], [2.0, 12.062, 13.363], [4.002, 3.05, 14.652], [8.017, 3.05, 14.651], [4.003, 9.009, 14.645], [8.019, 9.008, 14.645], [6.009, 4.547, 15.743], [6.01, 10.547, 15.68], [1.994, 4.542, 15.747], [1.992, 10.53, 15.706], [6.011, 7.475, 15.681], [6.01, 1.525, 15.668], [2.002, 7.471, 15.682], [1.997, 1.528, 15.68], [8.019, 6.007, 16.803], [8.018, 12.055, 16.763], [4.004, 6.009, 16.8], [4.004, 12.052, 16.769], [6.016, 9.027, 17.916], [6.011, 3.04, 17.969], [1.995, 9.013, 17.923], [1.997, 3.046, 17.978], [3.995, 4.466, 19.149], [3.951, 10.496, 19.091], [8.024, 4.491, 19.099], [8.047, 10.513, 19.052], [4.042, 7.554, 18.996], [4.003, 1.492, 19.059], [7.998, 7.54, 18.967], [8.02, 1.505, 19.033], [6.013, 6.014, 20.08], [6.004, 11.987, 20.122], [2.008, 6.135, 20.172], [1.993, 12.057, 20.072]]}}, {"contact_face": "(10-10)", "contact_strains_percent": [-0.5, -5.9], "area_angstrom2": 64.4, "formula": "Ge72Rh33Te24", "electron_barrier_eV": 0.66, "hole_barrier_eV": -0.0, "interface_energy_J_per_m2": 0.15, "rough_electron_barriers_at_the_semiconductors_upper_and_lower_faces_from_the_field_in_its_middle_eV": [0.59, 0.72], "depth_of_the_deepest_atom_whose_bonding_differs_from_the_bulks_angstrom": 4.1, "k_mesh": [6, 2, 1], "largest_force_eV_per_angstrom": 0.082, "relaxation_settled": true, "thickest_mixed_layer_angstrom": 2.2, "contact_atoms": 57, "contact_atoms_over_3.6_angstrom_from_the_semiconductors": 35, "structure_from_the_learned_potential": {"lattice_angstrom": [[4.013, 4.013, 0.0], [-8.027, 8.027, 0.0], [-4.083, 1.372, 41.609]], "species": ["Te", "Te", "Te", "Te", "Te", "Te", "Rh", "Rh", "Rh", "Rh", "Ge", "Rh", "Ge", "Ge", "Rh", "Ge", "Ge", "Ge", "Ge", "Rh", "Ge", "Ge", "Ge", "Ge", "Ge", "Ge", "Ge", "Ge", "Ge", "Ge", "Ge", "Ge", "Ge", "Ge", "Ge", "Ge", "Ge", "Ge", "Ge", "Ge", "Ge", "Ge", "Ge", "Ge", "Ge", "Ge", "Ge", "Ge", "Ge", "Ge", "Ge", "Ge", "Ge", "Ge", "Ge", "Ge", "Ge", "Ge", "Ge", "Ge", "Ge", "Ge", "Ge", "Ge", "Ge", "Ge", "Ge", "Ge", "Ge", "Ge", "Ge", "Ge", "Ge", "Ge", "Ge", "Ge", "Ge", "Ge", "Ge", "Rh", "Ge", "Ge", "Rh", "Ge", "Ge", "Ge", "Ge", "Rh", "Rh", "Rh", "Rh", "Rh", "Rh", "Te", "Te", "Te", "Te", "Te", "Te", "Rh", "Rh", "Rh", "Rh", "Rh", "Rh", "Te", "Te", "Te", "Te", "Te", "Te", "Rh", "Rh", "Rh", "Rh", "Rh", "Rh", "Te", "Te", "Te", "Te", "Te", "Te", "Rh", "Rh", "Rh", "Rh", "Rh", "Rh"], "cartesian_positions_angstrom": [[-0.51, 2.564, -16.69], [-3.165, 5.184, -16.7], [-6.019, 7.816, -16.593], [-2.617, 8.366, -15.629], [2.847, 3.312, -15.323], [0.31, 6.172, -15.043], [-2.348, 5.982, -14.321], [-0.864, 1.795, -14.219], [-6.848, 7.477, -14.042], [-4.348, 9.059, -13.708], [-4.702, 6.443, -13.599], [0.898, 4.198, -13.4], [1.395, 1.718, -13.21], [-1.638, 3.861, -13.085], [-0.117, 8.026, -12.967], [-2.569, 7.707, -12.472], [3.065, 4.43, -12.159], [-4.042, 10.19, -11.558], [0.167, 5.929, -11.545], [-0.106, 2.552, -11.49], [-3.939, 5.723, -11.198], [1.827, 2.075, -10.061], [-2.056, 10.086, -9.994], [-1.91, 2.034, -9.936], [-1.823, 5.924, -9.946], [-6.041, 8.093, -8.589], [-2.011, 8.018, -8.598], [2.021, 4.018, -8.54], [-1.973, 3.987, -8.459], [-4.025, 8.025, -7.154], [4.021, 4.013, -7.118], [-0.021, 8.042, -7.113], [0.042, 4.012, -7.076], [0.007, 1.997, -5.674], [-0.002, 6.034, -5.679], [-4.021, 6.034, -5.69], [-4.007, 10.027, -5.697], [-2.007, 10.033, -4.257], [2.007, 2.007, -4.257], [2.007, 6.02, -4.257], [-2.007, 6.02, -4.257], [-6.02, 8.027, -2.838], [2.007, 4.013, -2.838], [-2.007, 4.013, -2.838], [-2.007, 8.027, -2.838], [0.0, 8.027, -1.419], [-4.013, 8.027, -1.419], [4.013, 4.013, -1.419], [0.0, 4.013, -1.419], [-4.013, 6.02, 0.0], [-4.013, 10.033, 0.0], [0.0, 2.007, 0.0], [0.0, 6.02, 0.0], [2.007, 6.02, 1.419], [-2.007, 6.02, 1.419], [-2.007, 10.033, 1.419], [2.007, 2.007, 1.419], [-2.007, 4.013, 2.838], [-2.007, 8.027, 2.838], [-6.02, 8.027, 2.838], [2.007, 4.013, 2.838], [4.013, 4.013, 4.257], [0.0, 4.013, 4.257], [0.0, 8.027, 4.257], [-4.013, 8.027, 4.257], [-0.062, 1.973, 5.631], [-0.043, 6.048, 5.744], [-3.916, 6.025, 5.677], [-4.015, 10.038, 5.706], [-5.917, 6.051, 7.028], [-2.016, 2.059, 7.112], [1.914, 1.997, 7.051], [-2.029, 5.999, 7.312], [1.488, 4.007, 8.388], [-5.952, 8.019, 8.466], [-1.832, 8.133, 8.535], [-1.072, 3.822, 8.667], [-3.906, 8.588, 9.669], [-0.434, 1.895, 10.22], [-2.343, 5.478, 9.945], [-7.286, 7.472, 10.471], [-0.182, 8.014, 10.396], [2.301, 3.858, 10.638], [0.809, 5.729, 10.997], [-1.548, 4.306, 11.926], [-3.789, 7.267, 11.699], [1.402, 1.889, 12.009], [-4.168, 9.771, 11.925], [-1.186, 2.018, 12.607], [-1.326, 6.781, 12.266], [-3.717, 5.126, 12.682], [-6.045, 7.612, 12.683], [0.691, 4.11, 12.946], [-2.204, 9.015, 13.6], [3.331, 3.686, 13.923], [0.574, 6.537, 14.165], [-2.857, 5.782, 15.208], [-0.099, 3.067, 15.246], [-5.458, 8.305, 15.206], [-2.97, 8.276, 16.056], [2.326, 2.697, 16.258], [-0.473, 5.439, 16.395], [-4.978, 6.209, 16.73], [0.273, 0.726, 16.545], [-2.456, 3.437, 16.576], [-0.807, 7.781, 17.708], [-3.41, 10.427, 17.699], [1.884, 5.034, 17.671], [-4.056, 7.14, 18.946], [1.27, 1.752, 18.805], [-1.431, 4.43, 18.846], [-4.4, 9.505, 20.061], [0.966, 4.141, 20.045], [-1.689, 6.79, 20.082], [-6.381, 7.46, 20.186], [-1.026, 2.128, 20.132], [-3.748, 4.821, 20.212], [-2.1, 9.106, 21.405], [3.302, 3.822, 21.362], [0.683, 6.498, 21.39], [-5.364, 8.529, 22.47], [0.034, 3.207, 22.451], [-2.667, 5.831, 22.472], [2.357, 2.83, 23.781], [-0.331, 5.566, 23.711], [-3.022, 8.134, 23.845], [0.275, 0.848, 23.703], [-2.268, 3.499, 23.757], [-5.045, 6.169, 23.58]]}, "structure_relaxed_in_r2scan": {"lattice_angstrom": [[4.013, 4.013, 0.0], [-8.027, 8.027, 0.0], [-3.952, 1.377, 41.766]], "species": ["Te", "Te", "Te", "Te", "Te", "Te", "Rh", "Rh", "Rh", "Rh", "Ge", "Rh", "Ge", "Ge", "Rh", "Ge", "Ge", "Ge", "Ge", "Rh", "Ge", "Ge", "Ge", "Ge", "Ge", "Ge", "Ge", "Ge", "Ge", "Ge", "Ge", "Ge", "Ge", "Ge", "Ge", "Ge", "Ge", "Ge", "Ge", "Ge", "Ge", "Ge", "Ge", "Ge", "Ge", "Ge", "Ge", "Ge", "Ge", "Ge", "Ge", "Ge", "Ge", "Ge", "Ge", "Ge", "Ge", "Ge", "Ge", "Ge", "Ge", "Ge", "Ge", "Ge", "Ge", "Ge", "Ge", "Ge", "Ge", "Ge", "Ge", "Ge", "Ge", "Ge", "Ge", "Ge", "Ge", "Ge", "Ge", "Rh", "Ge", "Ge", "Rh", "Ge", "Ge", "Ge", "Ge", "Rh", "Rh", "Rh", "Rh", "Rh", "Rh", "Te", "Te", "Te", "Te", "Te", "Te", "Rh", "Rh", "Rh", "Rh", "Rh", "Rh", "Te", "Te", "Te", "Te", "Te", "Te", "Rh", "Rh", "Rh", "Rh", "Rh", "Rh", "Te", "Te", "Te", "Te", "Te", "Te", "Rh", "Rh", "Rh", "Rh", "Rh", "Rh"], "cartesian_positions_angstrom": [[-0.573, 2.518, -16.67], [-3.215, 5.174, -16.756], [-6.182, 7.725, -16.578], [-2.656, 8.338, -15.634], [2.741, 3.202, -15.134], [0.31, 6.161, -14.997], [-2.324, 5.946, -14.342], [-0.933, 1.718, -14.158], [-6.897, 7.343, -13.965], [-4.402, 8.945, -13.665], [-4.709, 6.378, -13.644], [0.836, 4.184, -13.309], [1.34, 1.601, -13.152], [-1.674, 3.828, -13.056], [-0.132, 8.069, -12.896], [-2.574, 7.63, -12.488], [2.904, 4.449, -12.031], [-3.905, 10.268, -11.672], [0.126, 5.971, -11.494], [-0.126, 2.514, -11.454], [-3.907, 5.698, -11.13], [1.85, 2.1, -10.074], [-2.032, 10.105, -9.984], [-1.966, 2.046, -9.883], [-1.809, 5.93, -9.896], [-6.013, 8.115, -8.582], [-2.003, 8.03, -8.579], [2.006, 4.023, -8.509], [-1.962, 3.996, -8.41], [-4.015, 8.032, -7.14], [4.036, 4.032, -7.118], [-0.021, 8.046, -7.1], [0.046, 4.008, -7.035], [0.005, 1.992, -5.659], [-0.001, 6.041, -5.667], [-4.017, 6.038, -5.683], [-4.004, 10.036, -5.699], [-2.007, 10.033, -4.257], [2.007, 2.007, -4.257], [2.007, 6.02, -4.257], [-2.007, 6.02, -4.257], [-6.02, 8.027, -2.838], [2.007, 4.013, -2.838], [-2.007, 4.013, -2.838], [-2.007, 8.027, -2.838], [0.0, 8.027, -1.419], [-4.013, 8.027, -1.419], [4.013, 4.013, -1.419], [0.0, 4.013, -1.419], [-4.013, 6.02, 0.0], [-4.013, 10.033, 0.0], [0.0, 2.007, 0.0], [0.0, 6.02, 0.0], [2.007, 6.02, 1.419], [-2.007, 6.02, 1.419], [-2.007, 10.033, 1.419], [2.007, 2.007, 1.419], [-2.007, 4.013, 2.838], [-2.007, 8.027, 2.838], [-6.02, 8.027, 2.838], [2.007, 4.013, 2.838], [4.013, 4.013, 4.257], [0.0, 4.013, 4.257], [0.0, 8.027, 4.257], [-4.013, 8.027, 4.257], [-0.007, 1.977, 5.616], [-0.011, 6.043, 5.716], [-3.899, 6.026, 5.666], [-3.99, 10.028, 5.691], [-5.898, 6.048, 7.0], [-1.983, 1.985, 7.058], [1.97, 1.976, 7.045], [-1.978, 6.029, 7.266], [1.538, 3.968, 8.392], [-5.947, 8.001, 8.454], [-1.807, 8.173, 8.543], [-1.022, 3.772, 8.504], [-3.914, 8.681, 9.633], [-0.653, 2.031, 10.312], [-2.093, 5.543, 9.801], [-7.421, 7.562, 10.371], [-0.138, 8.136, 10.4], [2.096, 4.058, 10.733], [0.31, 5.679, 10.695], [-1.64, 4.318, 11.94], [-3.85, 7.33, 11.632], [1.302, 1.887, 11.942], [-4.323, 9.892, 11.824], [-1.017, 2.134, 12.79], [-1.431, 6.769, 12.31], [-3.863, 5.171, 12.674], [-6.094, 7.633, 12.628], [0.596, 4.464, 13.034], [-2.378, 9.073, 13.492], [3.127, 3.662, 13.708], [0.67, 6.83, 14.055], [-2.979, 5.94, 15.174], [-0.118, 3.004, 15.246], [-5.686, 8.244, 15.238], [-3.173, 8.472, 15.956], [2.452, 2.704, 16.044], [-0.51, 5.526, 15.892], [-5.035, 6.186, 16.82], [0.255, 0.886, 16.85], [-2.475, 3.588, 16.628], [-0.993, 7.674, 17.441], [-3.482, 10.483, 17.775], [1.697, 4.999, 17.407], [-4.116, 7.085, 19.052], [1.156, 1.86, 19.055], [-1.73, 4.271, 19.036], [-4.495, 9.508, 20.048], [0.772, 4.361, 19.732], [-1.59, 6.731, 19.791], [-6.189, 7.184, 20.718], [-1.012, 2.122, 20.533], [-3.833, 5.016, 20.714], [-2.3, 8.759, 21.461], [3.386, 3.769, 21.474], [0.593, 6.535, 21.353], [-5.347, 8.482, 22.754], [0.104, 3.291, 22.603], [-2.625, 5.649, 22.906], [2.442, 2.82, 23.862], [-0.156, 5.717, 23.665], [-3.034, 7.95, 24.099], [0.263, 0.943, 23.916], [-1.985, 3.526, 24.34], [-5.135, 5.984, 23.47]]}}, {"contact_face": "(10-10)", "contact_strains_percent": [5.8, -0.5], "area_angstrom2": 96.6, "formula": "Ge101Rh41Te32", "electron_barrier_eV": 0.6, "hole_barrier_eV": 0.06, "interface_energy_J_per_m2": 0.41, "rough_electron_barriers_at_the_semiconductors_upper_and_lower_faces_from_the_field_in_its_middle_eV": [0.67, 0.52], "k_mesh": [6, 2, 1], "largest_force_eV_per_angstrom": 0.081, "relaxation_settled": true, "thickest_mixed_layer_angstrom": 3.6, "contact_atoms": 73, "contact_atoms_over_3.6_angstrom_from_the_semiconductors": 40, "structure_from_the_learned_potential": {"lattice_angstrom": [[4.013, 4.013, 0.0], [-12.04, 12.04, 0.0], [-0.99, 4.878, 38.786]], "species": ["Te", "Te", "Te", "Te", "Ge", "Te", "Te", "Te", "Rh", "Rh", "Rh", "Rh", "Rh", "Rh", "Rh", "Ge", "Ge", "Ge", "Ge", "Rh", "Ge", "Ge", "Rh", "Te", "Ge", "Ge", "Ge", "Ge", "Ge", "Ge", "Ge", "Ge", "Ge", "Ge", "Ge", "Ge", "Ge", "Ge", "Ge", "Ge", "Ge", "Ge", "Ge", "Ge", "Ge", "Ge", "Ge", "Ge", "Ge", "Ge", "Ge", "Ge", "Ge", "Ge", "Ge", "Ge", "Ge", "Ge", "Ge", "Ge", "Ge", "Ge", "Ge", "Ge", "Ge", "Ge", "Ge", "Ge", "Ge", "Ge", "Ge", "Ge", "Ge", "Ge", "Ge", "Ge", "Ge", "Ge", "Ge", "Ge", "Ge", "Ge", "Ge", "Ge", "Ge", "Ge", "Ge", "Ge", "Ge", "Ge", "Ge", "Ge", "Ge", "Ge", "Ge", "Ge", "Ge", "Ge", "Ge", "Ge", "Ge", "Ge", "Ge", "Ge", "Ge", "Ge", "Ge", "Ge", "Ge", "Rh", "Ge", "Ge", "Ge", "Rh", "Ge", "Ge", "Ge", "Ge", "Rh", "Rh", "Ge", "Ge", "Rh", "Rh", "Rh", "Rh", "Te", "Te", "Te", "Te", "Te", "Te", "Te", "Te", "Rh", "Rh", "Rh", "Rh", "Rh", "Rh", "Rh", "Rh", "Te", "Te", "Te", "Te", "Te", "Te", "Te", "Te", "Rh", "Rh", "Rh", "Rh", "Rh", "Rh", "Rh", "Rh", "Te", "Te", "Te", "Te", "Te", "Te", "Te", "Te", "Rh", "Rh", "Rh", "Rh", "Rh", "Rh", "Rh", "Rh"], "cartesian_positions_angstrom": [[-7.94, 13.831, -15.289], [-1.988, 7.902, -15.212], [-4.924, 10.917, -15.135], [1.085, 4.91, -15.087], [-8.086, 10.572, -14.121], [0.85, 0.999, -14.022], [-5.673, 7.563, -13.921], [-2.527, 4.327, -13.854], [-10.367, 10.529, -13.33], [-4.921, 5.095, -12.988], [-8.16, 8.405, -12.939], [-8.735, 12.943, -12.937], [-3.282, 7.596, -12.818], [-5.64, 9.94, -12.576], [1.218, 5.857, -12.495], [-6.535, 12.168, -12.488], [0.234, 3.873, -12.02], [-0.915, 6.861, -11.987], [-3.302, 9.86, -11.953], [-0.026, 1.612, -11.64], [-8.22, 15.11, -11.615], [-4.086, 6.212, -11.006], [-10.073, 11.77, -10.833], [-8.724, 9.625, -10.545], [1.899, 2.108, -10.211], [-1.914, 1.949, -10.19], [-6.011, 9.876, -10.158], [-1.972, 6.032, -9.879], [-2.149, 10.094, -9.777], [-5.911, 11.926, -8.69], [-1.965, 3.915, -8.62], [1.961, 4.021, -8.609], [-10.063, 12.112, -8.506], [-6.023, 8.075, -8.438], [-2.008, 8.03, -8.466], [-7.977, 12.095, -7.213], [-0.004, 3.982, -7.131], [3.964, 4.024, -7.137], [-3.958, 4.007, -7.132], [-4.038, 12.053, -7.075], [-4.003, 8.025, -7.047], [-8.03, 10.093, -5.709], [-8.017, 14.057, -5.704], [-4.007, 5.996, -5.671], [-4.012, 10.044, -5.656], [-0.007, 1.998, -5.681], [0.001, 6.005, -5.701], [-2.007, 10.033, -4.257], [-6.02, 10.033, -4.257], [2.007, 6.02, -4.257], [-2.007, 6.02, -4.257], [-6.02, 14.047, -4.257], [2.007, 2.007, -4.257], [-6.02, 8.027, -2.838], [-6.02, 12.04, -2.838], [-2.007, 4.013, -2.838], [-2.007, 8.027, -2.838], [-10.033, 12.04, -2.838], [2.007, 4.013, -2.838], [0.0, 8.027, -1.419], [-4.013, 8.027, -1.419], [4.013, 4.013, -1.419], [0.0, 4.013, -1.419], [-4.013, 12.04, -1.419], [-8.027, 12.04, -1.419], [-4.013, 6.02, 0.0], [-4.013, 10.033, 0.0], [0.0, 2.007, 0.0], [0.0, 6.02, 0.0], [-8.027, 10.033, 0.0], [-8.027, 14.047, 0.0], [2.007, 6.02, 1.419], [-2.007, 6.02, 1.419], [-6.02, 14.047, 1.419], [2.007, 2.007, 1.419], [-2.007, 10.033, 1.419], [-6.02, 10.033, 1.419], [-2.007, 4.013, 2.838], [-2.007, 8.027, 2.838], [-10.033, 12.04, 2.838], [2.007, 4.013, 2.838], [-6.02, 8.027, 2.838], [-6.02, 12.04, 2.838], [4.013, 4.013, 4.257], [0.0, 4.013, 4.257], [-4.013, 12.04, 4.257], [-8.027, 12.04, 4.257], [0.0, 8.027, 4.257], [-4.013, 8.027, 4.257], [-0.023, 2.009, 5.661], [-0.023, 6.014, 5.664], [-7.972, 10.024, 5.711], [-7.998, 14.045, 5.678], [-4.084, 6.021, 5.714], [-3.984, 10.041, 5.698], [1.978, 6.008, 7.07], [-10.047, 14.037, 7.048], [-2.043, 5.984, 7.075], [-5.98, 13.993, 7.125], [-5.945, 10.037, 7.164], [-6.07, 6.053, 7.243], [2.075, 4.004, 8.484], [-2.116, 3.984, 8.514], [-10.095, 12.022, 8.509], [-2.074, 7.931, 8.568], [-6.06, 8.11, 8.709], [-5.937, 11.992, 8.699], [-8.053, 13.534, 9.49], [-0.037, 4.262, 9.764], [-8.046, 15.834, 9.96], [-4.103, 4.202, 10.002], [-4.038, 7.597, 10.099], [-7.999, 8.791, 10.165], [-8.054, 11.305, 10.166], [-0.504, 1.987, 10.714], [-0.073, 6.098, 11.497], [-2.82, 9.868, 11.523], [-10.066, 11.207, 11.581], [-2.087, 7.603, 11.698], [-4.332, 5.857, 11.709], [-6.397, 11.766, 11.83], [2.482, 3.525, 11.866], [-7.922, 13.731, 11.966], [0.143, 3.718, 12.36], [-4.06, 11.701, 12.416], [2.042, 5.856, 12.708], [-2.463, 4.461, 13.316], [-8.313, 10.139, 13.54], [-5.52, 7.435, 13.517], [0.687, 1.271, 13.574], [-1.897, 7.794, 14.458], [-7.875, 13.752, 14.642], [-4.827, 10.815, 14.785], [0.975, 4.667, 14.809], [0.617, 7.256, 15.545], [-2.354, 10.243, 15.731], [-5.396, 13.297, 15.811], [3.628, 4.22, 15.751], [-1.544, 5.402, 15.642], [-4.404, 8.319, 15.755], [-7.318, 11.215, 15.757], [1.694, 2.178, 15.807], [-0.96, 2.68, 16.827], [-3.918, 5.764, 16.8], [-6.894, 8.746, 16.893], [-9.889, 11.768, 16.856], [-0.433, 6.26, 17.985], [-3.398, 9.227, 18.071], [-6.411, 12.242, 18.1], [2.669, 3.268, 18.084], [-0.886, 8.713, 19.141], [-3.909, 11.745, 19.201], [-6.914, 14.817, 19.146], [2.116, 5.734, 19.128], [-2.932, 6.741, 19.147], [-5.904, 9.73, 19.189], [-8.895, 12.774, 19.162], [0.094, 3.744, 19.12], [-2.429, 4.236, 20.228], [-5.43, 7.191, 20.288], [-8.421, 10.237, 20.248], [0.679, 1.3, 20.209], [-1.91, 7.744, 21.481], [-4.909, 10.742, 21.492], [-7.924, 13.779, 21.462], [1.096, 4.709, 21.433], [-2.414, 10.215, 22.648], [-5.438, 13.256, 22.537], [3.716, 4.244, 22.473], [0.541, 7.265, 22.568], [-4.398, 8.199, 22.564], [-7.416, 11.24, 22.512], [1.678, 2.316, 22.767], [-1.443, 5.209, 22.539]]}, "structure_relaxed_in_r2scan": {"lattice_angstrom": [[4.013, 4.013, 0.0], [-12.04, 12.04, 0.0], [-1.174, 5.054, 38.682]], "species": ["Te", "Te", "Te", "Te", "Ge", "Te", "Te", "Te", "Rh", "Rh", "Rh", "Rh", "Rh", "Rh", "Rh", "Ge", "Ge", "Ge", "Ge", "Rh", "Ge", "Ge", "Rh", "Te", "Ge", "Ge", "Ge", "Ge", "Ge", "Ge", "Ge", "Ge", "Ge", "Ge", "Ge", "Ge", "Ge", "Ge", "Ge", "Ge", "Ge", "Ge", "Ge", "Ge", "Ge", "Ge", "Ge", "Ge", "Ge", "Ge", "Ge", "Ge", "Ge", "Ge", "Ge", "Ge", "Ge", "Ge", "Ge", "Ge", "Ge", "Ge", "Ge", "Ge", "Ge", "Ge", "Ge", "Ge", "Ge", "Ge", "Ge", "Ge", "Ge", "Ge", "Ge", "Ge", "Ge", "Ge", "Ge", "Ge", "Ge", "Ge", "Ge", "Ge", "Ge", "Ge", "Ge", "Ge", "Ge", "Ge", "Ge", "Ge", "Ge", "Ge", "Ge", "Ge", "Ge", "Ge", "Ge", "Ge", "Ge", "Ge", "Ge", "Ge", "Ge", "Ge", "Ge", "Ge", "Ge", "Rh", "Ge", "Ge", "Ge", "Rh", "Ge", "Ge", "Ge", "Ge", "Rh", "Rh", "Ge", "Ge", "Rh", "Rh", "Rh", "Rh", "Te", "Te", "Te", "Te", "Te", "Te", "Te", "Te", "Rh", "Rh", "Rh", "Rh", "Rh", "Rh", "Rh", "Rh", "Te", "Te", "Te", "Te", "Te", "Te", "Te", "Te", "Rh", "Rh", "Rh", "Rh", "Rh", "Rh", "Rh", "Rh", "Te", "Te", "Te", "Te", "Te", "Te", "Te", "Te", "Rh", "Rh", "Rh", "Rh", "Rh", "Rh", "Rh", "Rh"], "cartesian_positions_angstrom": [[-7.782, 13.85, -15.276], [-2.025, 7.872, -15.156], [-5.085, 11.025, -14.974], [1.147, 4.854, -15.036], [-8.033, 10.636, -13.991], [0.874, 1.079, -13.999], [-5.85, 7.401, -13.767], [-2.508, 4.264, -14.047], [-10.377, 10.635, -13.288], [-4.867, 4.885, -13.039], [-8.254, 8.417, -12.836], [-8.688, 12.964, -13.033], [-3.449, 7.603, -12.906], [-5.756, 9.962, -12.559], [1.219, 5.734, -12.402], [-6.593, 12.23, -12.205], [-0.151, 3.946, -12.107], [-0.809, 6.852, -11.823], [-3.452, 9.743, -11.835], [-0.095, 1.685, -11.625], [-8.28, 15.199, -11.653], [-4.043, 6.103, -11.111], [-10.098, 11.869, -10.878], [-8.804, 9.7, -10.404], [1.852, 2.19, -10.238], [-1.935, 1.9, -10.108], [-6.104, 9.899, -10.107], [-2.015, 6.025, -9.828], [-2.068, 10.078, -9.809], [-5.926, 11.908, -8.607], [-1.988, 3.89, -8.581], [1.964, 3.994, -8.527], [-10.048, 12.25, -8.525], [-6.041, 8.056, -8.434], [-2.035, 8.037, -8.441], [-8.006, 12.093, -7.181], [-0.025, 3.97, -7.096], [3.996, 4.007, -7.125], [-3.98, 4.015, -7.113], [-4.023, 12.041, -7.044], [-4.026, 8.028, -7.039], [-8.027, 10.073, -5.695], [-8.015, 14.057, -5.686], [-4.012, 6.001, -5.664], [-4.017, 10.035, -5.643], [-0.003, 1.988, -5.669], [-0.003, 6.008, -5.694], [-2.007, 10.033, -4.257], [-6.02, 10.033, -4.257], [2.007, 6.02, -4.257], [-2.007, 6.02, -4.257], [-6.02, 14.047, -4.257], [2.007, 2.007, -4.257], [-6.02, 8.027, -2.838], [-6.02, 12.04, -2.838], [-2.007, 4.013, -2.838], [-2.007, 8.027, -2.838], [-10.033, 12.04, -2.838], [2.007, 4.013, -2.838], [0.0, 8.027, -1.419], [-4.013, 8.027, -1.419], [4.013, 4.013, -1.419], [0.0, 4.013, -1.419], [-4.013, 12.04, -1.419], [-8.027, 12.04, -1.419], [-4.013, 6.02, 0.0], [-4.013, 10.033, 0.0], [0.0, 2.007, 0.0], [0.0, 6.02, 0.0], [-8.027, 10.033, 0.0], [-8.027, 14.047, 0.0], [2.007, 6.02, 1.419], [-2.007, 6.02, 1.419], [-6.02, 14.047, 1.419], [2.007, 2.007, 1.419], [-2.007, 10.033, 1.419], [-6.02, 10.033, 1.419], [-2.007, 4.013, 2.838], [-2.007, 8.027, 2.838], [-10.033, 12.04, 2.838], [2.007, 4.013, 2.838], [-6.02, 8.027, 2.838], [-6.02, 12.04, 2.838], [4.013, 4.013, 4.257], [0.0, 4.013, 4.257], [-4.013, 12.04, 4.257], [-8.027, 12.04, 4.257], [0.0, 8.027, 4.257], [-4.013, 8.027, 4.257], [-0.027, 2.003, 5.64], [-0.023, 6.013, 5.66], [-7.986, 10.029, 5.691], [-8.001, 14.046, 5.679], [-4.066, 6.024, 5.706], [-3.994, 10.042, 5.68], [1.982, 5.974, 7.045], [-10.062, 14.003, 7.033], [-2.038, 6.002, 7.086], [-5.975, 14.023, 7.12], [-5.961, 10.097, 7.12], [-6.063, 6.074, 7.196], [2.086, 3.964, 8.435], [-2.022, 3.95, 8.471], [-10.075, 12.014, 8.535], [-1.921, 7.986, 8.545], [-6.036, 8.145, 8.618], [-5.89, 12.019, 8.703], [-8.055, 13.505, 9.431], [0.025, 4.263, 9.76], [-8.07, 15.815, 9.942], [-3.933, 4.312, 9.962], [-4.036, 7.556, 9.97], [-7.929, 8.844, 10.117], [-7.975, 11.335, 10.294], [-0.591, 1.934, 10.747], [-0.077, 6.063, 11.484], [-2.67, 9.997, 11.558], [-10.12, 11.375, 11.568], [-1.987, 7.753, 11.251], [-4.212, 5.959, 11.654], [-6.292, 11.881, 11.822], [2.465, 3.521, 11.864], [-7.907, 13.761, 11.977], [0.103, 3.657, 12.308], [-3.976, 11.819, 12.379], [2.029, 5.808, 12.855], [-2.421, 4.503, 13.309], [-8.475, 10.178, 13.603], [-5.372, 7.635, 13.427], [0.725, 1.299, 13.561], [-1.746, 7.973, 14.38], [-7.939, 13.816, 14.681], [-4.734, 10.948, 14.75], [0.796, 4.578, 14.778], [0.944, 7.087, 15.51], [-2.165, 10.331, 15.612], [-5.554, 13.437, 15.918], [3.262, 4.419, 15.555], [-1.639, 5.63, 15.598], [-4.413, 8.552, 15.842], [-7.14, 11.041, 15.659], [1.682, 2.007, 15.891], [-0.884, 2.684, 16.912], [-3.811, 6.113, 16.836], [-6.933, 8.736, 16.829], [-9.898, 11.753, 17.133], [-0.327, 6.451, 17.74], [-3.126, 9.443, 17.941], [-6.422, 12.016, 18.058], [2.661, 3.434, 17.952], [-0.736, 8.726, 18.967], [-4.006, 11.993, 19.18], [-7.2, 15.212, 19.39], [2.589, 5.684, 19.31], [-3.251, 7.204, 19.297], [-5.484, 9.492, 18.91], [-8.612, 12.585, 19.333], [0.099, 4.168, 18.99], [-2.336, 4.491, 20.114], [-5.608, 7.221, 20.228], [-8.809, 10.196, 20.406], [0.962, 1.656, 20.22], [-1.71, 7.96, 21.334], [-4.978, 10.619, 21.3], [-7.99, 13.926, 21.596], [1.06, 4.941, 21.353], [-2.571, 10.565, 22.595], [-5.719, 13.608, 22.921], [3.613, 4.599, 22.148], [0.688, 7.336, 22.47], [-4.115, 8.142, 22.202], [-7.329, 11.219, 22.27], [1.683, 2.564, 22.797], [-1.652, 5.597, 22.459]]}}, {"contact_face": "(10-11)", "contact_strains_percent": [5.2, -5.1], "area_angstrom2": 80.5, "formula": "Ge80Rh27Te30", "electron_barrier_eV": 0.59, "hole_barrier_eV": 0.06, "interface_energy_J_per_m2": 0.38, "rough_electron_barriers_at_the_semiconductors_upper_and_lower_faces_from_the_field_in_its_middle_eV": [0.66, 0.52], "k_mesh": [4, 4, 1], "largest_force_eV_per_angstrom": 0.096, "relaxation_settled": true, "thickest_mixed_layer_angstrom": 0.0, "contact_atoms": 57, "contact_atoms_over_3.6_angstrom_from_the_semiconductors": 39, "structure_from_the_learned_potential": {"lattice_angstrom": [[4.013, 8.027, 0.0], [-8.027, 4.013, 0.0], [3.128, -1.224, 38.071]], "species": ["Te", "Te", "Te", "Rh", "Rh", "Rh", "Rh", "Rh", "Rh", "Te", "Te", "Te", "Rh", "Rh", "Te", "Te", "Te", "Rh", "Ge", "Ge", "Ge", "Ge", "Ge", "Ge", "Ge", "Ge", "Ge", "Ge", "Ge", "Ge", "Ge", "Ge", "Ge", "Ge", "Ge", "Ge", "Ge", "Ge", "Ge", "Ge", "Ge", "Ge", "Ge", "Ge", "Ge", "Ge", "Ge", "Ge", "Ge", "Ge", "Ge", "Ge", "Ge", "Ge", "Ge", "Ge", "Ge", "Ge", "Ge", "Ge", "Ge", "Ge", "Ge", "Ge", "Ge", "Ge", "Ge", "Ge", "Ge", "Ge", "Ge", "Ge", "Ge", "Ge", "Ge", "Ge", "Ge", "Ge", "Ge", "Ge", "Ge", "Ge", "Ge", "Ge", "Ge", "Ge", "Ge", "Ge", "Ge", "Ge", "Ge", "Ge", "Ge", "Ge", "Ge", "Ge", "Ge", "Ge", "Rh", "Te", "Te", "Te", "Rh", "Rh", "Te", "Te", "Te", "Rh", "Rh", "Rh", "Rh", "Rh", "Rh", "Te", "Te", "Te", "Te", "Te", "Te", "Rh", "Rh", "Rh", "Te", "Te", "Te", "Rh", "Rh", "Rh", "Te", "Te", "Te", "Rh", "Rh", "Rh", "Te", "Te", "Te"], "cartesian_positions_angstrom": [[-4.588, 4.807, -16.629], [3.408, 7.411, -16.536], [-0.544, 6.086, -16.557], [-2.018, 10.51, -16.845], [1.991, 5.077, -16.714], [-2.062, 3.801, -16.73], [-1.208, 8.278, -15.164], [-1.29, 1.52, -15.035], [-5.295, 6.726, -14.96], [-2.027, 10.528, -14.247], [1.95, 5.088, -14.11], [-2.052, 3.844, -14.107], [-0.523, 5.964, -13.653], [-4.496, 11.18, -13.56], [0.877, 8.307, -13.394], [-3.086, 7.041, -13.413], [-7.153, 5.469, -13.354], [-4.46, 4.284, -13.064], [-0.089, 5.323, -11.373], [-4.112, 10.247, -11.45], [-3.998, 2.399, -11.612], [0.082, 2.784, -11.147], [-3.985, 5.676, -11.181], [-2.009, 10.019, -10.158], [-2.033, 2.103, -10.049], [1.942, 5.931, -10.033], [-1.959, 5.884, -9.852], [-5.983, 6.154, -9.824], [1.977, 8.032, -8.691], [-1.985, 8.037, -8.63], [-6.045, 3.986, -8.612], [-5.949, 8.109, -8.402], [-2.024, 3.948, -8.402], [0.01, 8.045, -7.174], [3.973, 8.023, -7.186], [-3.923, 8.058, -7.075], [-4.076, 3.994, -7.083], [0.024, 4.01, -7.041], [-0.008, 10.016, -5.682], [-4.011, 6.024, -5.682], [-4.004, 10.068, -5.684], [0.004, 1.976, -5.685], [-0.002, 6.052, -5.688], [2.007, 6.02, -4.257], [-2.007, 2.007, -4.257], [-2.007, 6.02, -4.257], [-2.007, 10.033, -4.257], [-6.02, 6.02, -4.257], [2.007, 8.027, -2.838], [-2.007, 4.013, -2.838], [-2.007, 8.027, -2.838], [-6.02, 4.013, -2.838], [-6.02, 8.027, -2.838], [-4.013, 8.027, -1.419], [0.0, 0.0, -1.419], [0.0, 4.013, -1.419], [0.0, 8.027, -1.419], [-4.013, 4.013, -1.419], [-4.013, 10.033, 0.0], [0.0, 2.007, 0.0], [0.0, 6.02, 0.0], [0.0, 10.033, 0.0], [-4.013, 6.02, 0.0], [-2.007, 6.02, 1.419], [-2.007, 10.033, 1.419], [-6.02, 6.02, 1.419], [2.007, 6.02, 1.419], [-2.007, 2.007, 1.419], [-2.007, 8.027, 2.838], [-6.02, 4.013, 2.838], [-6.02, 8.027, 2.838], [2.007, 8.027, 2.838], [-2.007, 4.013, 2.838], [0.0, 4.013, 4.257], [0.0, 8.027, 4.257], [-4.013, 4.013, 4.257], [-4.013, 8.027, 4.257], [0.0, 0.0, 4.257], [-0.021, 6.021, 5.636], [0.043, 10.038, 5.737], [-4.1, 6.004, 5.656], [-3.932, 10.047, 5.664], [-0.031, 2.0, 5.74], [-2.079, 5.932, 6.989], [2.041, 6.08, 6.969], [-1.957, 10.055, 7.188], [-6.053, 6.003, 7.185], [-2.0, 2.026, 7.277], [-2.05, 7.889, 8.398], [1.98, 4.135, 8.401], [-1.998, 4.121, 8.654], [2.031, 7.93, 8.595], [-6.002, 4.031, 8.721], [-4.048, 8.334, 9.78], [-0.068, 7.201, 9.668], [-3.975, 4.092, 10.207], [0.101, 4.666, 9.899], [-4.022, 11.642, 10.121], [-3.45, 9.807, 11.546], [-0.787, 8.481, 11.881], [-0.8, 1.612, 11.934], [-4.8, 6.629, 11.789], [-3.421, 2.77, 12.133], [0.634, 3.908, 12.123], [2.18, 6.008, 12.619], [-1.792, 4.794, 12.671], [-5.879, 3.383, 12.846], [-2.624, 7.151, 13.419], [1.361, 8.336, 13.538], [-6.668, 5.653, 13.681], [2.211, 6.103, 15.25], [-1.829, 4.823, 15.25], [-5.857, 3.399, 15.418], [0.702, 3.813, 15.084], [-3.263, 2.454, 15.077], [-3.31, 9.073, 15.145], [-0.364, 0.374, 15.464], [-4.408, 5.768, 15.414], [-0.41, 7.134, 15.3], [-5.085, 7.887, 16.823], [-1.147, 9.141, 16.832], [-1.112, 2.526, 16.786], [-5.847, 3.368, 18.123], [-1.84, 4.77, 18.036], [2.168, 6.103, 18.047], [-4.387, 5.661, 18.269], [-0.344, 7.035, 18.379], [-0.354, 0.32, 18.289], [1.108, 2.573, 18.533], [-2.91, 7.918, 18.567], [1.105, 9.304, 18.488], [-3.651, 10.156, 19.812], [-3.617, 3.51, 19.765], [0.302, 4.778, 19.773], [-4.364, 5.551, 21.256], [-0.346, 6.918, 21.167], [-0.356, 0.267, 21.146]]}, "structure_relaxed_in_r2scan": {"lattice_angstrom": [[4.013, 8.027, 0.0], [-8.027, 4.013, 0.0], [3.063, -1.115, 37.925]], "species": ["Te", "Te", "Te", "Rh", "Rh", "Rh", "Rh", "Rh", "Rh", "Te", "Te", "Te", "Rh", "Rh", "Te", "Te", "Te", "Rh", "Ge", "Ge", "Ge", "Ge", "Ge", "Ge", "Ge", "Ge", "Ge", "Ge", "Ge", "Ge", "Ge", "Ge", "Ge", "Ge", "Ge", "Ge", "Ge", "Ge", "Ge", "Ge", "Ge", "Ge", "Ge", "Ge", "Ge", "Ge", "Ge", "Ge", "Ge", "Ge", "Ge", "Ge", "Ge", "Ge", "Ge", "Ge", "Ge", "Ge", "Ge", "Ge", "Ge", "Ge", "Ge", "Ge", "Ge", "Ge", "Ge", "Ge", "Ge", "Ge", "Ge", "Ge", "Ge", "Ge", "Ge", "Ge", "Ge", "Ge", "Ge", "Ge", "Ge", "Ge", "Ge", "Ge", "Ge", "Ge", "Ge", "Ge", "Ge", "Ge", "Ge", "Ge", "Ge", "Ge", "Ge", "Ge", "Ge", "Ge", "Rh", "Te", "Te", "Te", "Rh", "Rh", "Te", "Te", "Te", "Rh", "Rh", "Rh", "Rh", "Rh", "Rh", "Te", "Te", "Te", "Te", "Te", "Te", "Rh", "Rh", "Rh", "Te", "Te", "Te", "Rh", "Rh", "Rh", "Te", "Te", "Te", "Rh", "Rh", "Rh", "Te", "Te", "Te"], "cartesian_positions_angstrom": [[-4.553, 4.724, -16.541], [3.446, 7.341, -16.46], [-0.503, 6.019, -16.492], [-1.958, 10.393, -16.768], [2.056, 4.99, -16.666], [-1.98, 3.704, -16.687], [-1.03, 8.26, -15.161], [-1.446, 1.415, -15.073], [-5.29, 6.695, -14.936], [-1.992, 10.428, -14.144], [1.963, 5.027, -13.996], [-2.036, 3.75, -14.017], [-0.546, 5.927, -13.673], [-4.499, 11.197, -13.58], [0.905, 8.25, -13.296], [-3.109, 6.955, -13.345], [-7.052, 5.411, -13.298], [-4.474, 4.278, -13.051], [-0.104, 5.314, -11.356], [-4.151, 10.382, -11.403], [-4.012, 2.468, -11.504], [0.081, 2.776, -11.132], [-4.002, 5.656, -11.126], [-2.026, 10.034, -10.111], [-2.028, 2.093, -10.017], [1.906, 5.938, -10.003], [-1.967, 5.888, -9.833], [-6.005, 6.139, -9.798], [1.968, 8.037, -8.653], [-2.005, 8.036, -8.606], [-6.048, 3.994, -8.562], [-5.958, 8.101, -8.389], [-2.012, 3.947, -8.385], [-0.005, 8.051, -7.16], [3.968, 8.024, -7.16], [-3.939, 8.057, -7.064], [-4.063, 3.994, -7.074], [0.022, 4.01, -7.033], [-0.009, 10.017, -5.674], [-4.013, 6.022, -5.676], [-4.004, 10.065, -5.676], [0.004, 1.981, -5.676], [-0.004, 6.052, -5.685], [2.007, 6.02, -4.257], [-2.007, 2.007, -4.257], [-2.007, 6.02, -4.257], [-2.007, 10.033, -4.257], [-6.02, 6.02, -4.257], [2.007, 8.027, -2.838], [-2.007, 4.013, -2.838], [-2.007, 8.027, -2.838], [-6.02, 4.013, -2.838], [-6.02, 8.027, -2.838], [-4.013, 8.027, -1.419], [0.0, 0.0, -1.419], [0.0, 4.013, -1.419], [0.0, 8.027, -1.419], [-4.013, 4.013, -1.419], [-4.013, 10.033, 0.0], [0.0, 2.007, 0.0], [0.0, 6.02, 0.0], [0.0, 10.033, 0.0], [-4.013, 6.02, 0.0], [-2.007, 6.02, 1.419], [-2.007, 10.033, 1.419], [-6.02, 6.02, 1.419], [2.007, 6.02, 1.419], [-2.007, 2.007, 1.419], [-2.007, 8.027, 2.838], [-6.02, 4.013, 2.838], [-6.02, 8.027, 2.838], [2.007, 8.027, 2.838], [-2.007, 4.013, 2.838], [0.0, 4.013, 4.257], [0.0, 8.027, 4.257], [-4.013, 4.013, 4.257], [-4.013, 8.027, 4.257], [0.0, 0.0, 4.257], [-0.007, 6.022, 5.629], [0.054, 10.043, 5.721], [-4.081, 6.001, 5.651], [-3.933, 10.048, 5.658], [-0.012, 1.997, 5.732], [-2.058, 5.931, 6.972], [2.043, 6.082, 6.956], [-1.942, 10.064, 7.152], [-6.032, 6.0, 7.17], [-1.986, 2.027, 7.252], [-2.011, 7.908, 8.351], [2.008, 4.13, 8.381], [-1.96, 4.118, 8.636], [2.049, 7.942, 8.576], [-5.96, 4.025, 8.703], [-4.004, 8.33, 9.716], [-0.047, 7.188, 9.631], [-3.92, 4.053, 10.201], [0.136, 4.644, 9.895], [-3.995, 11.614, 10.059], [-3.447, 9.806, 11.515], [-0.859, 8.584, 11.753], [-0.78, 1.592, 11.92], [-4.668, 6.625, 11.642], [-3.392, 2.748, 12.195], [0.708, 3.844, 12.134], [2.159, 6.028, 12.563], [-1.717, 4.811, 12.595], [-5.908, 3.447, 12.814], [-2.442, 7.183, 13.373], [1.153, 8.266, 13.491], [-6.851, 5.618, 13.789], [2.148, 6.194, 15.201], [-1.854, 4.85, 15.22], [-5.9, 3.392, 15.43], [0.666, 3.857, 15.045], [-3.32, 2.431, 15.014], [-3.344, 9.071, 15.084], [-0.362, 0.334, 15.546], [-4.492, 5.719, 15.447], [-0.475, 7.145, 15.231], [-5.126, 7.944, 16.771], [-1.199, 9.118, 16.792], [-1.233, 2.53, 16.701], [-5.851, 3.369, 18.103], [-1.864, 4.786, 18.0], [2.15, 6.144, 18.005], [-4.412, 5.734, 18.33], [-0.356, 7.116, 18.466], [-0.339, 0.393, 18.263], [1.087, 2.644, 18.447], [-2.925, 7.956, 18.517], [1.08, 9.331, 18.425], [-3.676, 10.173, 19.737], [-3.621, 3.485, 19.699], [0.268, 4.772, 19.722], [-4.39, 5.618, 21.105], [-0.348, 6.959, 21.117], [-0.362, 0.331, 21.051]]}}], "notes_on_the_results": {"notes": ["at hole barriers under 0.02 eV the Fermi level is inside r²SCAN's own valence band, whose holes may hold the barrier up", "in 3 of its 4 cells the two crystals have mixed, so the interface isn't abrupt: the barrier there is that of the mixed layer found, and not of the contact's own crystal and face, and the interface energy includes the heat of that reaction, as far as this thin cell and short search let it go", "the search could add or remove atoms at the chemical potentials given, as if from a reservoir, and the interface energy includes what that gained; had the two crystals been their only source, with pure elements left over, the same cells would give 0.51 J/m², or less if those elements reacted in turn"]}, "run_times": ["structure search with the learned potential PET-MAD, 4 runs (129 to 174 atoms): 427 to 892 s each on 16 vCPUs (AMD EPYC, Intel Xeon).", "r²SCAN relaxation in our DFT code, 3 runs (129 to 158 atoms): 233 to 340 s each on 16 vCPUs (AMD EPYC, Intel Xeon).", "r²SCAN single point in our DFT code (158 atoms): 237 s on 60 vCPUs (AMD EPYC).", "r²SCAN single point in our DFT code (129 atoms): 229 s on 16 vCPUs (AMD EPYC).", "r²SCAN relaxation in our DFT code (174 atoms): 571 s on 60 vCPUs (AMD EPYC).", "r²SCAN single point in our DFT code, 2 runs (137 to 174 atoms): 150 to 238 s each on 60 vCPUs (AMD EPYC, Intel Xeon)."]}